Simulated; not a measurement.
{"formula": "SrAgAs", "space_group": "P6_3/mmc", "property": "effective masses", "method": {"name": "r²SCAN without spin–orbit coupling or phonons, as the bare bands' conductivity masses, averaged over each edge's carriers at 300 K", "program": "The DFT code and BoltzTraP2 26.3.1"}, "notes": ["A carrier's mass is the harmonic mean over directions.", "The distance to the next band is the least at one k-point, among the states within 0.1 eV of the edge.", "Spin–orbit coupling splits a degenerate valence top, and can make the holes' density-of-states mass lighter."], "caution": "Some of these results are doubtful; see the notes after them.", "values": {"electron_mass_mₑ": 0.029, "electron_masses_by_direction_mₑ": {"in the ab plane": 0.02, "along c": 0.27}, "electron_density_of_states_mass_mₑ": 0.039, "effective_density_of_conduction_states_at_300_K_per_cm3": 2e+17, "conduction_bottom_at": "Γ", "distance_to_the_next_conduction_band_eV": 0.58, "hole_mass_mₑ": 0.18, "hole_masses_by_direction_mₑ": {"in the ab plane": 0.13, "along c": 0.83}, "hole_density_of_states_mass_mₑ": 0.34, "effective_density_of_valence_states_at_300_K_per_cm3": 5.1e+18, "valence_top_at": "Γ", "distance_to_the_next_valence_band_eV": 0.0}, "structure": {"cell": {"a": 4.537, "c": 8.382}, "sites": [["Sr", "2a", 0, 0, 0], ["Ag", "2c", "1/3", "2/3", 0.25], ["As", "2d", "1/3", "2/3", 0.75]], "relaxed_in": "r²SCAN", "starting_structure": "a calculated one from the Open Quantum Materials Database"}, "ground_state": {"method": "r²SCAN", "program": "dft", "energy_above_hull_meV_per_atom": 0, "magnetic_order": "none"}, "notes_on_the_results": {"notes": ["Two bands meet at the valence top, to within 5 meV.", "The gap of these bands, 0.10 eV, is well under HSE06's with spin–orbit coupling, 0.29, so a light band's mass is probably too light.", "The remaining notes are on the crystal's structure and ground state.", "The crystal's relaxation began in space group P6_3mc with 6 atoms in the primitive cell, and ended within 0.03 Å of the higher symmetry of space group P6_3/mmc.", "Learned potentials relaxed some other structures of this formula and put them higher, and DFT didn't calculate them, so one may still be lower.", "In r²SCAN, a gap as narrow as this crystal's is often half the real one, or less."], "on_the_method": {"known_error": "These bands' gap is far from HSE06's, which our tests don't cover, and a light band's mass can then be off by a factor of two or more."}}, "run_times": {"this_property": ["r²SCAN single point with band energies, 4 runs (6 atoms, 196 k-points): from 7 s (bands at 36 k-points) to 11 s (bands at 76 k-points) on 4 vCPUs (AMD EPYC), summing to 38 s.", "r²SCAN single point with band energies, 2 runs (6 atoms, 196 k-points, bands at 320 k-points): 8 to 9 s each on 16 vCPUs (AMD EPYC).", "BoltzTraP2, band interpolation and Boltzmann transport (6 atoms, 5 bands, 192 irreducible k-points): 15 s on 4 vCPUs (AMD EPYC).", "Together these used 8.1 vCPU-minutes."]}}